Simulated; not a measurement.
{"material": "amorphous Y₀.₈Si₀.₂O₁.₆ on monolayer WSe₂", "family": "amorphous insulators on monolayer channels", "design": {"channel": "WSe2", "host": "Y", "guest": "Si", "share": 0.2, "nitrogen": 0}, "what": "one periodic stack of amorphous Y₀.₈Si₀.₂O₁.₆ and monolayer WSe₂, with two interfaces", "formula": "W12Y36H8O76Se24Si9", "method": "A stack is periodic, with one perfect trigonal prismatic sheet of 12 formula units between the two faces of a film of the insulator. The film was melted and quenched alone by the learned potential PET-MAD, with every mass set to 25 u, and four hydrogens on each face, which extra anions balance (two H₂O in an oxide). Restraints kept it within 21 Å, the anions apart, and each hydrogen on an anion near its face. That potential, with D3's dispersion, laid the sheet on the film and set the stack's height. Then r²SCAN+rVV10 relaxed its atoms for up to about eight steps at Γ, and r²SCAN at one other k-point lined up the sheet and the film's middle by the potentials at their atoms. The insulator's edges are medians over 6 cells of the glass alone, which PET-MAD quenched and r²SCAN relaxed. They are from PBE0 with 1/ε∞ of exact exchange, in one snapshot of PET-MAD's zero-point and 300 K vibrations. The sheet is cut from the 2H crystal, as r²SCAN+rVV10 relaxes that. Its edges are the free sheet's in HSE06, each moved as spin–orbit coupling moves r²SCAN's. The code is our DFT code, but for the crystal, the spin–orbit shifts and the glass's ε∞, which are VASP's.", "check_against_measurements": {"summary": "This method failed its check, against 20 barriers for holes by photoemission on MoS₂ and WS₂ of one or more layers. A change of insulator was 1.31 eV off (root mean square), where 0.5 was allowed and predicting no change gives 1.28. The values were 1.0 eV off, and the worst, one each of TiO₂ and ZnO, 2.5 eV. Three changes of channel on silica were 0.95 eV off, against 0.57. Six conduction edges by internal photoemission were from 0.4 eV too low to 1.4 eV too high. These figures are from before hydrogen was tethered to the anions in the melt. The channel's gap, which the barrier for electrons subtracts, is unchecked, as are the density, the permittivity and the bonds.", "properties": {}}, "caveats": ["The barriers rest on the dipoles of the film's faces, which the potential and the assumed amount of hydrogen set, and the standard errors leave that out. The potential feels no long-range field, and nothing keeps a film unpolarised. So a stack's barriers are for the film's middle, between faces whose own can differ by 2 eV. An insulator that is grown on a sheet may meet it quite differently, and its screening of the sheet's gap isn't included.", "A stack has a gap if r²SCAN gives it over 0.3 eV at its one k-point. The others are averaged in, and the mean is unsound if they are the majority.", "By our own rule, a cell is partly crystallised if its cations' strongest Bragg peak is over half a perfect crystal's. Glassy ones have 0.15 to 0.4 of it, and some lie between.", "The hybrid's gaps of these glasses can miss those of real films by about 2 eV either way. Silica's is 9.9 eV against a measured 8.9 (Afanas'ev and Stesmans, 2000).", "The quick quench leaves defects in some films, such as molecules of water, or silicon with under four anions."], "this_stack": {"electron_barrier_ev": 2.562, "hole_barrier_ev": 1.946, "r2scan_gap_at_one_k_point_ev": 2.287}, "mean_of_all_stacks": {"electron_barrier_ev": 2.664, "hole_barrier_ev": 1.844, "percent_with_a_gap": 100.0}, "partly_crystallised": false, "strongest_bragg_peak_of_the_cations": 0.248, "closest_pair_across_without_hydrogen": {"atoms": "Se–O", "angstrom": 3.01}, "hydrogens_on_no_anion": 0, "oxygens_with_two_or_more_hydrogens": 1, "silicons_with_under_four_anions": 0, "quench_ps": 14.4, "structure_from_learned_potential": {"lattice_angstrom": [[11.424, 0.0, 0.0], [-5.712, 9.894, 0.0], [0.0, 0.0, 25.783]], "sites_fractional": [["W", 0.1636, 0.6749, 0.0625], ["Se", 0.8299, 0.3413, 0.9974], ["Se", 0.8289, 0.3409, 0.1268], ["W", 0.3299, 0.0073, 0.0623], ["Se", 0.9969, 0.676, 0.999], ["Se", 0.9961, 0.6744, 0.1269], ["W", 0.162, 0.1741, 0.063], ["Se", 0.8297, 0.8415, 0.9986], ["Se", 0.8289, 0.8412, 0.1272], ["W", 0.3297, 0.5092, 0.063], ["Se", 0.9964, 0.1743, 0.9981], ["Se", 0.9957, 0.1745, 0.1271], ["W", 0.4963, 0.8411, 0.062], ["Se", 0.1628, 0.5077, 0.9982], ["Se", 0.1623, 0.508, 0.127], ["W", 0.497, 0.3412, 0.0621], ["Se", 0.1632, 0.0087, 0.9983], ["Se", 0.1638, 0.0082, 0.1272], ["W", 0.6624, 0.6747, 0.0625], ["Se", 0.3275, 0.3418, 0.9994], ["Se", 0.3316, 0.3415, 0.1262], ["W", 0.8291, 0.0081, 0.0626], ["Se", 0.4957, 0.6738, 0.9978], ["Se", 0.4967, 0.6755, 0.1272], ["W", 0.6634, 0.1741, 0.0621], ["Se", 0.3291, 0.8406, 0.9972], ["Se", 0.3302, 0.8413, 0.1268], ["W", 0.8293, 0.5074, 0.0624], ["Se", 0.4965, 0.1737, 0.998], ["Se", 0.4968, 0.1746, 0.1266], ["W", 0.9965, 0.8423, 0.063], ["Se", 0.663, 0.5083, 0.9977], ["Se", 0.6626, 0.5077, 0.1267], ["W", 0.9956, 0.3409, 0.0624], ["Se", 0.6633, 0.0077, 0.9973], ["Se", 0.6621, 0.0074, 0.1269], ["O", 0.7044, 0.0747, 0.6186], ["O", 0.5847, 0.7492, 0.5583], ["O", 0.2009, 0.7277, 0.3834], ["Y", 0.0398, 0.6913, 0.436], ["O", 0.6515, 0.8821, 0.8477], ["Y", 0.948, 0.6712, 0.7248], ["O", 0.66, 0.2887, 0.6485], ["Si", 0.5957, 0.4933, 0.3725], ["O", 0.5945, 0.1015, 0.3725], ["O", 0.5947, 0.7002, 0.7663], ["O", 0.0945, 0.4059, 0.6221], ["Y", 0.628, 0.6814, 0.4809], ["O", 0.7618, 0.884, 0.4351], ["O", 0.9414, 0.3, 0.8182], ["O", 0.2905, 0.1974, 0.3126], ["Y", 0.0705, 0.547, 0.5671], ["Y", 0.9492, 0.0192, 0.6903], ["Si", 0.1152, 0.87, 0.6306], ["Y", 0.1422, 0.9692, 0.348], ["Si", 0.3536, 0.2777, 0.8457], ["O", 0.238, 0.2662, 0.6498], ["O", 0.8627, 0.3545, 0.5547], ["Y", 0.4519, 0.7692, 0.7925], ["Y", 0.2243, 0.567, 0.4266], ["O", 0.4661, 0.8514, 0.4353], ["Y", 0.9307, 0.3012, 0.4828], ["Y", 0.7883, 0.3168, 0.3782], ["O", 0.1839, 0.1688, 0.5035], ["O", 0.5842, 0.8144, 0.3195], ["O", 0.4985, 0.5223, 0.6588], ["O", 0.9524, 0.1176, 0.6176], ["Si", 0.2681, 0.263, 0.7114], ["O", 0.9993, 0.8563, 0.6705], ["O", 0.1812, 0.669, 0.4939], ["O", 0.129, 0.4131, 0.5138], ["O", 0.1603, 0.342, 0.408], ["O", 0.3446, 0.8857, 0.8106], ["O", 0.704, 0.6143, 0.4094], ["O", 0.3646, 0.9304, 0.5432], ["O", 0.9733, 0.4708, 0.4196], ["O", 0.3661, 0.7158, 0.7004], ["O", 0.7398, 0.5528, 0.6856], ["O", 0.6634, 0.2233, 0.8055], ["O", 0.2052, 0.0107, 0.6024], ["Y", 0.7899, 0.8052, 0.3603], ["O", 0.2639, 0.6083, 0.8263], ["Y", 0.3466, 0.384, 0.4807], ["O", 0.346, 0.4036, 0.5683], ["O", 0.8857, 0.9678, 0.7771], ["O", 0.2797, 0.0645, 0.4229], ["O", 0.0156, 0.5594, 0.7714], ["Y", 0.5408, 0.0812, 0.5814], ["O", 0.7714, 0.5834, 0.7877], ["O", 0.2117, 0.339, 0.2324], ["O", 0.0622, 0.8665, 0.498], ["O", 0.3688, 0.6048, 0.3572], ["O", 0.9167, 0.1093, 0.5077], ["O", 0.439, 0.3911, 0.3891], ["O", 0.3225, 0.1311, 0.8225], ["Y", 0.122, 0.2521, 0.5703], ["Si", 0.7543, 0.4518, 0.6437], ["O", 0.4443, 0.938, 0.6489], ["Y", 0.4633, 0.088, 0.7778], ["Y", 0.4094, 0.7797, 0.5189], ["O", 0.9707, 0.5702, 0.8797], ["Y", 0.6653, 0.0231, 0.4403], ["Y", 0.1448, 0.7181, 0.8278], ["O", 0.9763, 0.8284, 0.3981], ["O", 0.5645, 0.4729, 0.4931], ["Y", 0.5645, 0.503, 0.7442], ["O", 0.6215, 0.995, 0.522], ["Y", 0.0933, 0.0253, 0.8135], ["Y", 0.838, 0.4257, 0.8189], ["Y", 0.1558, 0.4028, 0.804], ["Y", 0.2805, 0.0417, 0.5114], ["O", 0.9126, 0.4959, 0.6492], ["Y", 0.6941, 0.3954, 0.5145], ["Y", 0.2733, 0.3866, 0.322], ["O", 0.049, 0.2903, 0.3189], ["O", 0.95, 0.8761, 0.2968], ["Y", 0.7792, 0.1011, 0.7943], ["Y", 0.775, 0.9715, 0.5672], ["O", 0.2716, 0.4027, 0.7324], ["Si", 0.0266, 0.2244, 0.3755], ["O", 0.0335, 0.0854, 0.3788], ["Y", 0.6255, 0.9396, 0.6835], ["O", 0.8318, 0.7896, 0.5456], ["Y", 0.4463, 0.1745, 0.3694], ["O", 0.1431, 0.1327, 0.7376], ["O", 0.6934, 0.4883, 0.5921], ["O", 0.1843, 0.7978, 0.6669], ["O", 0.0455, 0.8232, 0.7883], ["Y", 0.8742, 0.2693, 0.6426], ["Si", 0.9493, 0.7519, 0.5359], ["O", 0.8926, 0.6066, 0.5078], ["O", 0.3337, 0.9868, 0.3251], ["Si", 0.4901, 0.6533, 0.313], ["Y", 0.7753, 0.7759, 0.8162], ["Y", 0.4091, 0.8594, 0.3563], ["Y", 0.6736, 0.6701, 0.6162], ["O", 0.8314, 0.1298, 0.7118], ["O", 0.5986, 0.596, 0.3255], ["O", 0.0297, 0.7448, 0.5875], ["O", 0.4831, 0.2226, 0.5469], ["O", 0.407, 0.5973, 0.4714], ["O", 0.4595, 0.4095, 0.8152], ["O", 0.4043, 0.5609, 0.2653], ["Y", 0.3021, 0.5098, 0.6507], ["Y", 0.9962, 0.0048, 0.4591], ["O", 0.5747, 0.9763, 0.7582], ["Y", 0.4437, 0.322, 0.6158], ["O", 0.7185, 0.2637, 0.4565], ["O", 0.8818, 0.1886, 0.4017], ["O", 0.2005, 0.2587, 0.8457], ["O", 0.9416, 0.9003, 0.8761], ["O", 0.4168, 0.2828, 0.9037], ["O", 0.2881, 0.6836, 0.6053], ["O", 0.7498, 0.8612, 0.6537], ["O", 0.4147, 0.2699, 0.7136], ["Si", 0.3197, 0.7855, 0.6552], ["O", 0.6497, 0.3912, 0.3549], ["H", 0.2999, 0.1746, 0.2775], ["H", 0.2755, 0.4355, 0.2258], ["H", 0.9377, 0.8937, 0.2613], ["H", 0.1209, 0.3233, 0.229], ["H", 0.9571, 0.5769, 0.9162], ["H", 0.4854, 0.3723, 0.9134], ["H", 0.6441, 0.8957, 0.8842], ["H", 0.9337, 0.9128, 0.9126]]}, "structure_after_r2scan": {"lattice_angstrom": [[11.424, 0.0, 0.0], [-5.712, 9.894, 0.0], [0.0, 0.0, 25.783]], "sites_fractional": [["W", 0.177, 0.7039, 0.0707], ["Se", 0.8438, 0.3705, 0.0057], ["Se", 0.8436, 0.371, 0.1351], ["W", 0.3437, 0.0377, 0.0704], ["Se", 0.0111, 0.705, 0.0058], ["Se", 0.0101, 0.7043, 0.1353], ["W", 0.1769, 0.2044, 0.0706], ["Se", 0.8436, 0.8709, 0.0061], ["Se", 0.8436, 0.8709, 0.1351], ["W", 0.3441, 0.5387, 0.0712], ["Se", 0.0106, 0.2044, 0.0054], ["Se", 0.0094, 0.2033, 0.135], ["W", 0.5107, 0.8707, 0.0705], ["Se", 0.1774, 0.5376, 0.0059], ["Se", 0.1766, 0.5375, 0.1357], ["W", 0.5109, 0.3708, 0.0699], ["Se", 0.1775, 0.0384, 0.0054], ["Se", 0.1775, 0.0382, 0.1355], ["W", 0.6763, 0.7036, 0.0704], ["Se", 0.3428, 0.3727, 0.0064], ["Se", 0.3457, 0.3709, 0.1348], ["W", 0.8434, 0.038, 0.0703], ["Se", 0.5099, 0.7039, 0.0057], ["Se", 0.5112, 0.705, 0.1358], ["W", 0.6768, 0.2037, 0.0705], ["Se", 0.3435, 0.8706, 0.0058], ["Se", 0.3439, 0.871, 0.1352], ["W", 0.8436, 0.5378, 0.0703], ["Se", 0.5106, 0.2033, 0.0056], ["Se", 0.5104, 0.2044, 0.1352], ["W", 0.0113, 0.8717, 0.0705], ["Se", 0.6771, 0.5378, 0.0052], ["Se", 0.6768, 0.5372, 0.1351], ["W", 0.0106, 0.3708, 0.0705], ["Se", 0.6767, 0.0373, 0.0054], ["Se", 0.677, 0.0374, 0.1353], ["O", 0.7021, 0.0678, 0.6157], ["O", 0.5804, 0.7403, 0.5559], ["O", 0.1986, 0.7181, 0.3813], ["Y", 0.0374, 0.6831, 0.4335], ["O", 0.6481, 0.8746, 0.8446], ["Y", 0.9425, 0.6622, 0.7214], ["O", 0.6497, 0.2813, 0.6461], ["Si", 0.5948, 0.4853, 0.3699], ["O", 0.5931, 0.094, 0.3697], ["O", 0.5909, 0.6907, 0.7644], ["O", 0.0907, 0.3977, 0.619], ["Y", 0.6248, 0.6748, 0.4782], ["O", 0.7597, 0.876, 0.4323], ["O", 0.9367, 0.2926, 0.8153], ["O", 0.2895, 0.1884, 0.3095], ["Y", 0.0672, 0.5389, 0.5636], ["Y", 0.9448, 0.0116, 0.6879], ["Si", 0.1144, 0.864, 0.6287], ["Y", 0.1393, 0.96, 0.3448], ["Si", 0.3471, 0.2682, 0.8454], ["O", 0.2338, 0.2585, 0.6482], ["O", 0.8571, 0.3444, 0.5525], ["Y", 0.4485, 0.762, 0.7897], ["Y", 0.2204, 0.5572, 0.4248], ["O", 0.4648, 0.8421, 0.4325], ["Y", 0.925, 0.2919, 0.4806], ["Y", 0.7857, 0.3087, 0.3756], ["O", 0.1808, 0.1607, 0.5004], ["O", 0.5816, 0.8064, 0.317], ["O", 0.4938, 0.5106, 0.6566], ["O", 0.9495, 0.1101, 0.6152], ["Si", 0.2635, 0.2546, 0.7097], ["O", 0.9985, 0.8507, 0.6687], ["O", 0.1793, 0.6618, 0.4909], ["O", 0.124, 0.405, 0.5109], ["O", 0.1593, 0.3329, 0.4044], ["O", 0.3371, 0.877, 0.8057], ["O", 0.7028, 0.6063, 0.4068], ["O", 0.3633, 0.9241, 0.5393], ["O", 0.9703, 0.462, 0.4175], ["O", 0.3655, 0.7091, 0.6972], ["O", 0.7351, 0.5466, 0.6829], ["O", 0.6593, 0.2162, 0.8029], ["O", 0.2064, 0.005, 0.6006], ["Y", 0.7884, 0.7976, 0.3577], ["O", 0.2598, 0.6018, 0.8237], ["Y", 0.3461, 0.3757, 0.479], ["O", 0.3425, 0.3942, 0.5664], ["O", 0.881, 0.9616, 0.7744], ["O", 0.2773, 0.0564, 0.4197], ["O", 0.0123, 0.5525, 0.7681], ["Y", 0.54, 0.0745, 0.5773], ["O", 0.7666, 0.5725, 0.7844], ["O", 0.1883, 0.328, 0.2335], ["O", 0.0591, 0.859, 0.4957], ["O", 0.3676, 0.5959, 0.3553], ["O", 0.9146, 0.1014, 0.5052], ["O", 0.4381, 0.3827, 0.3867], ["O", 0.3168, 0.1212, 0.8227], ["Y", 0.1184, 0.2436, 0.5672], ["Si", 0.7486, 0.444, 0.6415], ["O", 0.4423, 0.9294, 0.6443], ["Y", 0.4581, 0.0817, 0.7756], ["Y", 0.407, 0.772, 0.5162], ["O", 0.9657, 0.564, 0.8772], ["Y", 0.6631, 0.0143, 0.4371], ["Y", 0.1394, 0.7103, 0.824], ["O", 0.9751, 0.8218, 0.3959], ["O", 0.5637, 0.4675, 0.4904], ["Y", 0.5589, 0.4929, 0.7426], ["O", 0.6197, 0.9859, 0.5189], ["Y", 0.0867, 0.0176, 0.8118], ["Y", 0.8334, 0.4182, 0.8157], ["Y", 0.1508, 0.396, 0.8017], ["Y", 0.2778, 0.0342, 0.5084], ["O", 0.9062, 0.4856, 0.6476], ["Y", 0.6914, 0.3881, 0.5121], ["Y", 0.2763, 0.3782, 0.3212], ["O", 0.048, 0.2834, 0.316], ["O", 0.9469, 0.8632, 0.2939], ["Y", 0.7745, 0.0931, 0.7918], ["Y", 0.7723, 0.9626, 0.5648], ["O", 0.2707, 0.3959, 0.7308], ["Si", 0.0244, 0.216, 0.3725], ["O", 0.0287, 0.0757, 0.3752], ["Y", 0.6222, 0.9336, 0.6809], ["O", 0.8283, 0.7801, 0.5435], ["Y", 0.4438, 0.165, 0.3661], ["O", 0.1375, 0.1253, 0.7359], ["O", 0.6912, 0.4821, 0.5892], ["O", 0.1834, 0.7911, 0.6648], ["O", 0.0325, 0.8131, 0.7868], ["Y", 0.8718, 0.262, 0.6396], ["Si", 0.9471, 0.744, 0.5339], ["O", 0.8934, 0.5982, 0.5063], ["O", 0.3313, 0.9776, 0.3222], ["Si", 0.4874, 0.6454, 0.3105], ["Y", 0.7747, 0.7676, 0.8127], ["Y", 0.4059, 0.8497, 0.3539], ["Y", 0.6673, 0.6606, 0.6137], ["O", 0.8263, 0.1217, 0.709], ["O", 0.5953, 0.5867, 0.3228], ["O", 0.0286, 0.7391, 0.5856], ["O", 0.4802, 0.2161, 0.5438], ["O", 0.4035, 0.588, 0.4693], ["O", 0.4591, 0.3984, 0.8156], ["O", 0.3997, 0.5526, 0.2629], ["Y", 0.2988, 0.5, 0.6475], ["Y", 0.9943, 0.9972, 0.4562], ["O", 0.5701, 0.9697, 0.7558], ["Y", 0.4394, 0.3105, 0.6144], ["O", 0.7146, 0.255, 0.454], ["O", 0.8804, 0.1813, 0.3989], ["O", 0.1948, 0.2511, 0.8428], ["O", 0.9338, 0.8928, 0.8748], ["O", 0.3972, 0.2724, 0.906], ["O", 0.2842, 0.6751, 0.6021], ["O", 0.7456, 0.853, 0.6512], ["O", 0.4091, 0.2592, 0.7125], ["Si", 0.3176, 0.7775, 0.6518], ["O", 0.6484, 0.3833, 0.3517], ["H", 0.299, 0.1655, 0.2743], ["H", 0.2462, 0.4257, 0.228], ["H", 0.934, 0.8754, 0.2579], ["H", 0.1027, 0.3096, 0.2496], ["H", 0.9576, 0.566, 0.9143], ["H", 0.4701, 0.3602, 0.9153], ["H", 0.6426, 0.8878, 0.8812], ["H", 0.9221, 0.9167, 0.9093]]}, "definitions": "The barrier for holes is the channel's valence edge less the insulator's, and that for electrons is the insulator's conduction edge less the channel's. By our own rule, the glass's valence edge passes over one filled level for every 20 anions, which in oxides usually puts it 0.2 to 0.7 eV under the highest, and with nitrogen can put it further. Its conduction edge passes over up to as many empty levels that are spread over fewer than ten atoms.", "run_times": ["r²SCAN and HSE06 on the channel in our DFT code, 2 runs (3 to 12 atoms): 24 to 45 s each on 16 vCPUs (AMD EPYC, Intel Xeon).", "melt, quench and vibrations of the glass with PET-MAD, 6 runs (104 atoms): 2,905 to 3,006 s each on 4 vCPUs (AMD EPYC).", "r²SCAN relaxation of the glass in our DFT code, 6 runs (104 atoms): 149 to 583 s each on 16 vCPUs (AMD EPYC, Intel Xeon).", "levels of the glass in our DFT code, once with HSE06 and twice with dielectric-dependent PBE0, 6 runs (104 atoms): 224 to 432 s each on 16 vCPUs (AMD EPYC, Intel Xeon).", "melt and quench of the film with PET-MAD, 16 runs (129 atoms): 1,687 to 2,812 s each on 4 vCPUs (AMD EPYC).", "relaxation of the sheet on the film with PET-MAD and D3, 16 runs (165 atoms): 199 to 352 s each on 4 vCPUs (Intel Xeon).", "r²SCAN+rVV10 relaxation of the stack in our DFT code, 16 runs (165 atoms): 76 to 188 s each on 16 vCPUs (AMD EPYC)."]}